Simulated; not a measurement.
{"formula": "C7H14MnO12", "space_group": "P-1", "property": "magnetic ordering temperature, exchange couplings and magnons", "method": {"name": "r²SCAN+U+rVV10 (U = 1.7 eV on Mn) fit to collinear orders' energies, with a classical Monte Carlo", "program": "The DFT code and UppASD 6.0.2", "known_error": "On oxides and fluorides with a U it was mostly too low, and came within a quarter of the measured ordering temperature for 7 of 9 in our first test but only 1 of 11 in a second, where it gave 0.1 to 2 times the measured one, and it was far too high for a ferromagnetic iodide."}, "notes": ["These values belong to the calculated collinear order, which may well not be the real one, and another order would have others.", "The couplings are from the energies of collinear orders, with the relaxed crystal held. 18 runs were made, in cells of up to 136 atoms. The k-meshes have 12 to 24 points.", "The model leaves out anisotropy, which can hold a collinear order against a small gain.", "The Curie–Weiss temperature is much rougher than an ordering temperature, and can have the wrong sign where couplings compete.", "A coupling's neighbours are the number of such pairs that an atom of its first site has, on average.", "With the same couplings, quantum spins S would have mean-field and Curie–Weiss temperatures (S + 1)/S times as large as these classical ones.", "With a U the couplings and magnons may still be too strong. Classical spins order too low, which can hide that in the temperature.", "The remaining notes are on the crystal's structure and ground state.", "In our tests on oxides of divalent Mn or Ni, the gap in r²SCAN with a U was mostly too narrow, by up to 1.8 eV.", "r²SCAN+U+rVV10 can choose the wrong magnetic order, or give one to a crystal that really has none."], "values": {"neel_temperature_K": null, "mean_field_temperature_K": null, "curie_weiss_temperature_K": -8.2, "model_keeps_the_order": false, "magnon_bandwidth_meV": null, "mean_spins_with_what_they_induce_μB": {"Mn": 5.0}, "chief_couplings": [{"pair": "Mn–Mn", "distance_Å": 4.61, "neighbours": 1, "spins": "opposed", "J_meV": -2.07}, {"pair": "Mn–Mn", "distance_Å": 6.5, "neighbours": 1, "spins": "opposed", "J_meV": -0.01}, {"pair": "Mn–Mn", "distance_Å": 7.25, "neighbours": 2, "spins": "parallel", "J_meV": -0.01}, {"pair": "Mn–Mn", "distance_Å": 8.12, "neighbours": 1, "spins": "opposed", "J_meV": -0.01}]}, "structure": {"cell": {"a": 7.249, "b": 9.976, "c": 10.147, "alpha": 61.63, "beta": 76.85, "gamma": 69.09}, "sites": [["Mn", "2i", 0.1811, 0.2403, 0.132], ["H", "2i", -0.0082, 0.8358, 0.2084], ["H", "2i", 0.0234, 0.9619, 0.6694], ["H", "2i", 0.0694, 0.8337, 0.6113], ["H", "2i", 0.1389, 0.8601, 0.9667], ["H", "2i", 0.2657, 0.9935, 0.0465], ["H", "2i", 0.2821, 0.5494, 0.6273], ["H", "2i", 0.2668, 0.7057, 0.7947], ["H", "2i", 0.3606, 0.8388, 0.9483], ["H", "2i", 0.3582, 0.1681, 0.3947], ["H", "2i", 0.4021, 0.9235, 0.18], ["H", "2i", 0.4091, 0.4375, 0.9133], ["H", "2i", 0.4058, 0.3077, 0.8679], ["H", "2i", 0.4728, 0.0369, 0.3389], ["H", "2i", 0.4854, 0.6893, 0.7932], ["C", "2i", 0.06, 0.58, 0.1485], ["C", "2i", 0.078, 0.7248, 0.2901], ["C", "2i", 0.1279, 0.7187, 0.4222], ["C", "2i", 0.126, 0.5897, 0.2731], ["C", "2i", 0.2368, 0.5644, 0.5254], ["C", "2i", 0.2778, 0.4358, 0.4987], ["C", "2i", 0.3808, 0.267, 0.6039], ["O", "2i", 0.0037, 0.7102, 0.0362], ["O", "2i", 0.0542, 0.8462, 0.705], ["O", "2i", 0.0759, 0.839, 0.4471], ["O", "2i", 0.0579, 0.4465, 0.1704], ["O", "2i", 0.2336, 0.9213, 0.9313], ["O", "2i", 0.2233, 0.4465, 0.3749], ["O", "2i", 0.299, 0.0178, 0.1202], ["O", "2i", 0.388, 0.1486, 0.3048], ["O", "2i", 0.3933, 0.6262, 0.8304], ["O", "2i", 0.4064, 0.3255, 0.9547], ["O", "2i", 0.4006, 0.16, 0.566], ["O", "2i", 0.4361, 0.2507, 0.7205]], "relaxed_in": "r²SCAN+U+rVV10 (U = 1.7 eV on Mn)", "starting_structure": "a measured one from the Crystallography Open Database"}, "ground_state": {"method": "r²SCAN+U+rVV10", "program": "dft", "energy_above_hull_meV_per_atom": 110, "magnetic_order": "antiferromagnetic"}, "notes_on_the_results": {"notes": ["They are fitted to E = −Σ J e·e over pairs of unit vectors, so a positive J favours parallel spins. There are 7 couplings, out to 8.1 Å, which take in those of longer bonds. Of the couplings, 3 are too small to tell from none, and taken as none. The fit misses the energies by 0.00 meV per spin, where those energies span 2.1 meV per spin.", "All of one atom's couplings add up to: Mn +2.08 meV. In such a sum each counts as positive where it favours this order. In the model, parallel spins lie 2.1 meV per spin above this order, with the structure held.", "Cooled in UppASD, the model ends in another collinear order, 0.02 meV per spin below this order. That gain is 1.5% of the cooled state's energy. In that state the Mn–Mn pairs at 7.25 Å that are parallel in this order have a mean cosine of −1.00.", "In a classical Monte Carlo (UppASD) it is disordered even at a twenty-fifth of the 8.2 K of mean field, so no ordering temperature or magnons are given. Its couplings of over a twentieth of the strongest join the spins only into small groups.", "The remaining notes are on the crystal's structure and ground state.", "Its volume ends 5% smaller than in the measured structure from which it began. The calculation leaves out thermal and zero-point expansion."]}, "run_times": {"this_property": ["r²SCAN+U+rVV10 single point, 18 runs (spin-polarised): from 21 s to 73 s (both of those: 136 atoms, 12 k-points) on 16 vCPUs, summing to 12 min.", "UppASD, classical Heisenberg Monte Carlo temperature scan with the model's ground state (2 spins and 5 couplings per cell, supercells of some thousands of spins): 9 s on 16 vCPUs (AMD EPYC).", "Together these used 3.1 vCPU-hours."]}}